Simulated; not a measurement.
{"series": "The residual resistivity of Mo (bcc) with In on sites of Mo", "what_changes": "their number", "about": "These values are gathered from the members' own records, and the series may have further members that aren't given here. A pair of members is compared in the methods that have both. The methods disagree on it if two put it in opposite orders, each by more than any stated margin, and it's otherwise too close to tell if one is within that margin. Signs are counted likewise. A percentage is null where the mean size is within the margin. Agreement between methods doesn't show that they're right.", "quantities": [{"quantity": "the residual resistivity, in µΩ·cm", "methods_and_checks": ["The Kubo–Greenwood formula on plane-wave DFT in VASP, with our own extrapolation from an added scattering rate η to none, in three random supercells of about 200 sites, with their atoms at rest after relaxations by a learned potential and then PBEsol. The cells' scatter leaves a value unsure by several per cent or more, in all the methods alike, so close members' order is unsure. We didn't calculate whether a crystal would hold so much disorder. We compared about 680 of our results with about 3 defects for each 100 sites, in PBEsol, with the dilute limit by another method and program, which they needn't match exactly. In hosts with ample carriers, about 530 defects with no spin gave a median of 0.99 times that limit, with four fifths between 0.78 and 1.22 times, and all between 0.3 and 2.5. Another 70 weak scatterers, whose limit is under 5 µΩ·cm, gave 0.8 to 2.3 times, and 34 that were run with spin 0.2 to 1.9. In semimetals and other hosts with few carriers, 46 gave 0.1 to 3.3 times. That leaves out the cases that we call unresolved and ten whose guests lay in another place, and no larger amount was compared. The functionals share these errors, so their spread is no bound on them. This method narrowly passed its lab check on crystals. r²SCAN (or PBEsol, for three with moments) was off by a factor of 1.32 on average, where our limit for passing is 1.35, against the measured residual resistivities of 21 crystals with 2 to 26% of vacancies or solutes. It gave 0.6 to 1.3 times the measured value, but 3.5 times for one nitride whose perfect crystal is unstable. It put in the right order all ten pairs that differ only in amount, and whose measured values differ by over 20%. None had interstitials or exchanged atoms, and none was of NiAl, TiN, Ru, Mo, Rh or Ir."], "members": [{"member": "3.0 for each 100 of all its sites", "r²SCAN": 21.9, "PBEsol": 21.3, "LDA": 21.0}, {"member": "12.0 for each 100 of all its sites", "r²SCAN": 92.3, "PBEsol": 88.9, "LDA": 87.8}], "agreement": {"margin": 2.0, "all methods": {"on_each_member's_sign": {"agree": 2, "disagree": 0}, "on_each_pair's_order": {"agree": 1, "disagree": 0}}, "PBEsol against r²SCAN": {"on_each_member's_sign": {"agree": 2, "disagree": 0}, "on_each_pair's_order": {"agree": 1, "disagree": 0}, "mean_difference": -2.0, "mean_absolute_difference_as_percent_of_the_mean_size": 3.5, "mean_absolute_difference_in_changes_between_members_as_percent_of_their_mean_size": 4.0}, "LDA against r²SCAN": {"on_each_member's_sign": {"agree": 2, "disagree": 0}, "on_each_pair's_order": {"agree": 1, "disagree": 0}, "mean_difference": -2.7, "mean_absolute_difference_as_percent_of_the_mean_size": 4.7, "mean_absolute_difference_in_changes_between_members_as_percent_of_their_mean_size": 5.1}}}]}